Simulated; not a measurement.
{"formula": "CdIn4As4S", "space_group": "R3m", "property": "Seebeck coefficient against doping and temperature", "of": {"carriers": "electrons"}, "method": {"name": "Boltzmann equation at a constant relaxation time, on r²SCAN's bands with spin–orbit coupling and without rVV10", "program": "The DFT code and BoltzTraP2 26.3.1", "known_error": "In our tests on six undoped semimetals at 300 K, it had the wrong sign in four, and missed the measured coefficients by 9 to 177 μV/K. In later tests with the DFT code on ScAs and WSi₂, whose bands overlap by over 1 eV, it had the right signs, and missed their small coefficients by up to 7 μV/K. In our tests on 18 doped crystals with gaps under 1 eV in r²SCAN, it missed 76 measured coefficients by 24 μV/K in the median, and nine in ten by under 100. Our checks add no k-points between the lines that a note describes, so a value can occasionally be off by several times what they show, above all where many bands cross near an edge, as in a supercell."}, "notes": ["The undoped values hang on the gap, and the coefficient above all on the assumption that electrons and holes have the same relaxation time.", "Each mass is that of one parabolic band with as many electrons and the same conductivity or Seebeck coefficient. Those are of the electrons alone, and count the undoped crystal's own among them.", "The values without an axis are for grains of all orientations side by side.", "While one sign of carrier conducts, the coefficient depends on how the relaxation time changes with energy, and not on its length. The second set of values has scattering in proportion to the density of states, which in doped crystals missed measurements by more, nearly always falling short, and sometimes had the wrong sign.", "Doping only moves the Fermi level in the static crystal's bands, which is crude at 10²¹ per cm³. Phonon drag and polarons are left out, and whether the crystal can be so doped or so heated isn't calculated."], "caution": "Some of these results are doubtful; see the notes after them.", "structure": {"cell": {"a": 4.275, "c": 52.262}, "sites": [["Cd", "3a", 0, 0, 0], ["In", "3a", 0, 0, 0.1996], ["In", "3a", 0, 0, 0.3983], ["In", "3a", 0, 0, 0.6003], ["In", "3a", 0, 0, 0.7988], ["As", "3a", 0, 0, 0.1489], ["As", "3a", 0, 0, 0.5496], ["As", "3a", 0, 0, 0.7481], ["As", "3a", 0, 0, 0.9504], ["S", "3a", 0, 0, 0.3504]], "relaxed_in": "r²SCAN+rVV10", "starting_structure": "a calculated one from the Materials Project"}, "values": {"net_doping_per_cm3": [1e+18, 1e+19, 1e+20, 1e+21], "seebeck_coefficient_microvolt_per_K": {"300 K": [-94, -37, null, null], "600 K": [-123, -74, null, null], "900 K": [-111, -104, null, null]}, "seebeck_coefficient_with_scattering_by_density_of_states_microvolt_per_K": {"300 K": [-31, -2, null, null], "600 K": [-62, -8, null, null], "900 K": [-59, -20, null, null]}, "seebeck_coefficient_by_axis_microvolt_per_K": {"a": {"300 K": [-91, -36, null, null], "600 K": [-111, -72, null, null], "900 K": [-94, -100, null, null]}, "c": {"300 K": [-104, -40, null, null], "600 K": [-159, -80, null, null], "900 K": [-163, -114, null, null]}}, "conductivity_over_relaxation_time_1e18_per_ohm_m_s": {"300 K": [0.62, 3.3, null, null], "600 K": [0.81, 3.2, null, null], "900 K": [1.5, 3.1, null, null]}, "conductivity_over_relaxation_time_by_axis_1e18_per_ohm_m_s": {"a": {"300 K": [0.71, 3.6, null, null], "600 K": [0.92, 3.4, null, null], "900 K": [1.6, 3.3, null, null]}, "c": {"300 K": [0.44, 2.8, null, null], "600 K": [0.59, 2.7, null, null], "900 K": [1.1, 2.6, null, null]}}, "undoped_seebeck_coefficient_microvolt_per_K": {"300 K": -133, "600 K": -113, "900 K": -105}, "undoped_seebeck_coefficient_with_scattering_by_density_of_states_microvolt_per_K": {"300 K": -139, "600 K": -82, "900 K": -66}, "undoped_seebeck_coefficient_by_axis_microvolt_per_K": {"a": {"300 K": -113, "600 K": -93, "900 K": -85}, "c": {"300 K": null, "600 K": -181, "900 K": -169}}, "undoped_conductivity_over_relaxation_time_1e18_per_ohm_m_s": {"300 K": 0.12, "600 K": 0.61, "900 K": 1.4}, "undoped_conductivity_over_relaxation_time_by_axis_1e18_per_ohm_m_s": {"a": {"300 K": 0.15, "600 K": 0.71, "900 K": 1.5}, "c": {"300 K": null, "600 K": 0.42, "900 K": 0.99}}, "undoped_carriers_of_each_sign_per_cm3": {"300 K": 1.3e+17, "600 K": 1.1e+18, "900 K": 3.3e+18}, "fermi_level_above_the_conduction_band_bottom_eV": {"300 K": [0.1, 0.32, null, null], "600 K": [0.1, 0.3, null, null], "900 K": [0.14, 0.28, null, null]}, "conductivity_mass_in_electron_masses": {"300 K": [0.046, 0.085, null, null], "600 K": [0.058, 0.089, null, null], "900 K": [0.077, 0.096, null, null]}, "seebeck_mass_in_electron_masses": {"300 K": [0.034, 0.058, null, null], "600 K": [0.041, 0.06, null, null], "900 K": [0.052, 0.064, null, null]}, "highest_power_factor_over_relaxation_time_1e10_W_per_m_K2_s": {"300 K": 0.55, "600 K": 1.8, "900 K": 3.5}, "doping_at_that_power_factor_per_cm3": {"300 K": 9e+17, "600 K": 7e+18, "900 K": 2e+19}, "seebeck_coefficient_at_that_power_factor_microvolt_per_K": {"300 K": -98, "600 K": -84, "900 K": -83}, "with_a_coefficient_of_at_least_100_microvolt_per_K": {"highest_power_factor_over_relaxation_time_1e10_W_per_m_K2_s": {"300 K": 0.55, "600 K": 1.7, "900 K": 3.4}, "doping_at_that_power_factor_per_cm3": {"300 K": 8e+17, "600 K": 4e+18, "900 K": 1e+19}, "seebeck_coefficient_at_that_power_factor_microvolt_per_K": {"300 K": -103, "600 K": -101, "900 K": -100}}, "gap_of_these_bands_eV": 0.09}, "ground_state": {"method": "r²SCAN+rVV10", "program": "dft", "energy_above_hull_meV_per_atom": 13, "magnetic_order": "none"}, "notes_on_the_results": {"notes": ["The undoped crystal's own electrons and holes change the coefficient by 10 μV/K or more up to 10¹⁸ per cm³ at 600 K and up to 10¹⁸ at 900 K, and the second set's often at heavier doping and lower temperature too. Those values hang on the gap, and on giving electrons and holes the same relaxation time. r²SCAN usually makes a gap too narrow. HSE06 gives these bands a gap of 0.39 eV.", "The bands have a gap of 0.09 eV, against a gap of 0.19 eV without spin–orbit coupling. A narrow gap or an overlap can change much with the method, and these results with it.", "The sums count the calculated bands' states within 1.2 eV of the band edges, with BoltzTraP2's limit on the Fermi function's argument (fd._FD_XMAX) set to 60. For the second set, our script finds the mean squared velocity at each energy in bins of 0.005 meV, on up to eight randomly shifted k-meshes.", "BoltzTraP2 interpolated the bands from 355 k-points that symmetry leaves distinct, and misses further points near the edges by about 1 meV. The crystal's lattice planes lie up to 17.4 Å apart, so each k-point near a band edge was put on a line of 16 across the zone, at right angles to those planes. As a check, the sums were repeated with lines of half as many, and with a Fourier series that is smoother from one line to the next, and on a coarser mesh of the interpolated bands, each time with other random shifts. That changes the given tables of Seebeck coefficients and conductivities by 4% or less, with a coefficient's size taken as at least 86 μV/K and at most 500. Any that it changes by over 5%, or doesn't give, is null, as is an axis's coefficient wherever its conductivity is. So is any mass or power factor that rests on one, or itself changes by over 10%, or whose best doping isn't settled.", "A Seebeck coefficient is also null where the Fermi level would lie over 0.5 eV beyond the gap, which wasn't calculated.", "The highest power factor is sought among the dopings of 10¹⁷ to 10²¹ per cm³ that give the coefficient the carriers' own sign, and leave the Fermi level within 0.5 eV of the gap. At 300, 600 and 900 K its coefficient is under 100 μV/K in size, so the carriers' own conduction of heat would leave a poor thermoelectric.", "The remaining notes are on the crystal's structure and ground state.", "In r²SCAN+rVV10, a gap as narrow as this crystal's is often half the real one, or less."]}, "run_times": {"this_property": ["r²SCAN single point, 2 runs (10 atoms): 8 s (49 k-points) and 16 s (169 k-points) on 4 vCPUs (AMD EPYC).", "r²SCAN single point with band energies, 3 runs (10 atoms, 100 k-points): from 12 s (bands at 8 k-points) to 32 s (bands at 55 k-points) on 4 vCPUs (AMD EPYC), summing to 56 s.", "r²SCAN+SOC single point with band energies, 6 runs (10 atoms, 100 k-points): from 16 s (bands at 6 k-points) to 3.6 min (bands at 151 k-points) on 16 vCPUs, summing to 7.3 min.", "BoltzTraP2, band interpolation and Boltzmann transport, 4 runs (10 atoms, 22 bands): from 29 s to 50 s (both of those: 355 irreducible k-points) on 4 vCPUs (AMD EPYC), summing to 2.5 min.", "Together these used 2.2 vCPU-hours."]}}